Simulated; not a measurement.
{"reaction": "[Sn(H₂O)₅]²⁺ + H₂PO₄⁻ ⇌ [Sn(H₂PO₄)(H₂O)₄]⁺ + H₂O", "what": "Binding of H₂PO₄⁻, to give Sn(II) with 1 × phosphate, at a net charge of +1", "ligand": {"name": "phosphate", "as_a_neutral_molecule": "H₃PO₄", "SMILES_without_its_movable_protons,_and_with_its_donors_numbered": "[O-:1]P([O-:2])([O-:3])=[O:4]"}, "about": "An equilibrium in water at 25 °C and infinite dilution, of the sort that decides what wet etches, cleans and polishes dissolve and keep in solution. A complex here has one central atom, and is given in its lowest form found, with whatever number of bound waters that has. Ions and ligands are crossed to fill series, so many of these species would really precipitate, polymerise or react further, or form too slowly to be seen, and none of that is considered.", "series": ["Binding of H₂PO₄⁻, to give M(II) with 1 × phosphate, at a net charge of +1", "Binding of L, with a charge of −1, to give Sn(II) with 1 × L, at a net charge of +1", "Binding of H₂PO₄⁻, to give Sn(II) with n × phosphate, at a net charge of +2 − n"], "method": {"solvent": "There are two models of the water, both inside a continuum. The fuller one gives each solute 12 explicit outer waters, beyond any that are bound to its centre. The other has no outer waters. The continuum has no hydrogen bonds, and hydrates small or highly charged ions too weakly, so without outer waters a reaction that neutralises charge is often too favourable by many powers of ten.", "structures": "The learned potential OrbMol-v2, with a cheap continuum and corrections from DFT, searched the number of bound waters, the donors, the protons' places, the shape and the conformation. The lowest forms were then relaxed in B3LYP-D4 by PySCF, in C-PCM water with SMD's radii, with def2-SVP on H to F, def2-TZVP on heavier atoms (less the main groups' f functions), and diffuse functions on N, chalcogens and halogens. They were ranked by their free energy in ωB97M-V, the main method, less 8 kJ/mol for each bound water, which is our estimate of its gain from outer waters. The lowest was given outer waters, as were any close second and any likely form with one or two more bound waters, which may last only among outer ones. The lowest of those was then taken, by that method and the potential's vibrations, or by DFT's own where those were in doubt. It's used in every method. The model with no outer waters uses the form from which that cluster was begun, which needn't be its own lowest. Except under its clusters, a species is described below as it is with no outer waters.", "outer_waters": "The learned potential searched about 250 arrangements of the outer waters on that form, and B3LYP-D4 relaxed the whole of the likeliest cluster in which the solute keeps its protons and ligands. Its vibrations are from one-sided differences of DFT's forces, less the potential's estimate of their anharmonic error. A solute X has the chemical potential of X(H₂O)₁₂, less that of (H₂O)₁₂ at a twelfth of the liquid's concentration. One minimum so stands for the liquid's many arrangements. Bound waters may come off as it relaxes, which leaves more than 12 outer ones, and those further ones are subtracted at water's own chemical potential. The solute's conformation isn't searched again among the waters, so it may keep an inner hydrogen bond that they would really open. A free ligand, or an ion with only water's ligands, usually has the mean of two or three independent searches. Any CCSD(T) value with outer waters is ωB97M-V's, plus what CCSD(T) changes in the reaction without them, in which each proton is for this counted as H₃O⁺ less H₂O. There is none if a species has another form among the waters.", "free_energies": "All methods share the terms for nuclear motion: a rigid rotor with B3LYP-D4's unscaled harmonic vibrations, from differences of its forces, with Grimme's free-rotor entropy for modes under about 100 cm⁻¹. Small imaginary wavenumbers, which waters' nearly free turns often give, count as real. The terms include the spin's multiplicity and the symmetry number, which for a complex and its clusters is that of its donors on the nearest ideal polyhedron, halved if it's chiral and its ligand isn't. A linear complex has the whole molecule's, if that is larger. Other forms, conformers and orbital degeneracy aren't counted. Solutes are at 1 mol/L, and water is the pure liquid.", "further_searches": "The outer waters of [Sn(H₂O)₅]²⁺ were searched three more times than usual, since its first result was in doubt, and it has the mean of the clusters that are given below.", "energies": "Final energies are single points by PySCF, in the def2-TZVPD basis with density fitting, in SMD's continuum of water at 25 °C, with SMD18's radii for Br and I and at least 2 Å for each metal. Elements past Kr have def2's scalar-relativistic core potentials, and there is no other relativity, no spin–orbit coupling and no counterpoise correction. The second continuum is C-PCM, with 1.2 times the van der Waals radii (1.32 Å for H, and at least 2.4 Å for metals) and no surface tensions. The values in a vacuum are on the same structures. There most ions with two or more negative charges don't bind their last electrons, which only the basis holds in. CCSD(T) is a composite estimate of its basis limit in a vacuum, with ωB97M-V's solvation energy added: Hartree–Fock in quadruple zeta, MP2's correlation extrapolated from triple and quadruple zeta (both by PySCF), and Psi4's DLPNO-CCSD(T) less its local MP2 in triple zeta, with its normal cut-offs, but for a tight one on pairs and looser ones on triples. The bases are jun-cc-pV(n+d)Z for H, B to F and Al to Cl, cc-pwCVnZ for the d block, and aug-cc-pwCVnZ less its highest diffuse shell for the heavier p block, with core potentials from Cu on. The d block's outer cores and the heavier p block's d shells are correlated, and other cores are frozen. On 14 small reactions of ours, the local approximation was 0.014 eV (0.6% of their mean size) from canonical CCSD(T) on average, and at most 0.04 eV (3%), and bound every complex a little too weakly.", "water": "With outer waters, a water molecule's chemical potential is the step from (H₂O)₁₂ to (H₂O)₁₃, by the means of about 16 searches of each. Without them, it's that of one molecule in the continuum, at 55.34 mol/L.", "properties": "Charges, spins and Wiberg's bond orders are of ωB97M-V's orbitals in SMD, in intrinsic atomic orbitals that are built on the free atoms' Hartree–Fock orbitals. The frontier levels are that calculation's too, where the lowest empty one is often a diffuse state, and the dipole is about the centre of mass.", "tests": "Of 464 species that were searched again with twice the starts, 13 came out over 14 kJ/mol lower with outer waters, which is 2.5 powers of ten in a constant, and 13 as much higher. The largest fall was 25 kJ/mol. Of 925 searches of outer waters on ions that had several, 1 ended over 25 kJ/mol above their middle one, or the lower of two. Such a stray is left out, but wouldn't be noticed in a complex with a ligand, which nearly always has only one. In 189 reactions with no outer waters, ωB97M-V/def2-QZVPPD was 2.9 kJ/mol from the main method on average (4.2% of their free energies' mean size). In 189 reactions with no outer waters, ωB97M-V by Psi4 was 0.9 kJ/mol from the main method on average (1.3% of their free energies' mean size).", "runs": "The runs below include those on rival forms, whose warnings needn't apply to the forms that are used."}, "results": [{"model": "with 12 outer waters", "equation": "[Sn(H₂O)₅]²⁺ + H₂PO₄⁻ ⇌ [Sn(H₂PO₄)(H₂O)₄]⁺ + H₂O", "known_error": "Against 553 binding constants that were measured, or follow from measured constants, ωB97M-V's values with 12 outer waters were 2.5 powers of ten off on average (50% of their mean size), with a mean error of +1.8. The other methods' average misses were: PBE0-D3(BJ) 3.3, r²SCAN-D4 2.9, CCSD(T) 2.5 (on 131). Between like-charged cases that differ only in the ion or the ligand, the 2741 changes were off by 67% of their measured mean size, and 92% of the 1754 of a power of ten or more had the right sign. Within one oxidation state, the 2708 changes were off by 67% of their measured mean size, and 92% of the 1736 of a power of ten or more had the right sign. The check of ωB97M-V, whose marks were 2 powers of ten, 50% and 85%, was missed. For the 270 with a ligand that we class, like this one, as binding by one donor, the mean error was +0.3, with a standard deviation of 1.9. For the 137 with this case's charges, the mean error was +1.3, with a standard deviation of 2.0. For the 15 with this ion, the mean error was +0.1, with a standard deviation of 3.9. For the 30 with this ligand, the mean error was −0.5, with a standard deviation of 2.0.", "scatter": "Independent searches of one solute's outer waters scatter by about 6 kJ/mol, which here is a standard deviation of about 1.3 in the value.", "log₁₀ K of binding": {"ωB97M-V": 1.8, "PBE0-D3(BJ)": 3.0, "r²SCAN-D4": 1.4, "CCSD(T)": 2.3}, "agreement": "The 4 methods agree in sign, and span 1.6, or 89% of ωB97M-V's value. They share the structures and the model of the water, whose errors aren't in that spread."}, {"model": "with no outer waters", "equation": "[Sn(H₂O)₅]²⁺ + H₂PO₄⁻ ⇌ [Sn(H₂PO₄)(H₂O)₄]⁺ + H₂O", "known_error": "Against 553 binding constants that were measured, or follow from measured constants, ωB97M-V's values with no outer waters were 9.3 powers of ten off on average (185% of their mean size), with a mean error of +9.3. The other methods' average misses were: PBE0-D3(BJ) 10.0, r²SCAN-D4 10.1, LC-ωPBE-D3(BJ) 10.4, CCSD(T) 9.1 (on 188). Between like-charged cases that differ only in the ion or the ligand, the 2741 changes were off by 121% of their measured mean size, and 93% of the 1754 of a power of ten or more had the right sign. Within one oxidation state, the 2708 changes were off by 120% of their measured mean size, and 93% of the 1736 of a power of ten or more had the right sign. The check of ωB97M-V, whose marks were 2 powers of ten, 50% and 85%, was missed. For the 270 with a ligand that we class, like this one, as binding by one donor, the mean error was +6.9, with a standard deviation of 5.1. For the 137 with this case's charges, the mean error was +7.7, with a standard deviation of 4.2. For the 15 with this ion, the mean error was +10.8, with a standard deviation of 7.8. For the 30 with this ligand, the mean error was +6.5, with a standard deviation of 3.8.", "log₁₀ K of binding": {"ωB97M-V": 7.9, "PBE0-D3(BJ)": 8.6, "r²SCAN-D4": 8.3, "LC-ωPBE-D3(BJ)": 8.4, "CCSD(T)": 8.5}, "agreement": "The 5 methods agree in sign, and span 0.7, or 9% of ωB97M-V's value. They share the structures and the model of the water, whose errors aren't in that spread.", "in_another_continuum": {"ωB97M-V in C-PCM": 14.5}}], "free_energy's_parts_kJ_per_mol": {"ωB97M-V energy in a vacuum": -939.4, "ωB97M-V SMD solvation": 870.1, "B3LYP-D4 nuclear motion, with spin and symmetry": 24.1, "total with no outer waters": -45.3, "ωB97M-V change to the model with outer waters": 35.2, "total with 12 outer waters": -10.1}, "species": [{"species": "[Sn(H₂O)₅]²⁺", "spin": "singlet", "coordination_number": 5, "shape": "irregular, and nearest to square pyramidal", "bonds_to_the_centre": [{"donor": "H₂O", "B3LYP-D4_lengths_Å": [2.319, 2.481, 2.482, 2.491, 2.507], "ωB97M-V_bond_orders": [0.33, 0.26, 0.25, 0.25, 0.25]}], "ωB97M-V_charges_e": {"Sn": 1.26, "H₂O, on average": 0.15}, "most_positive_proton": {"on": "O", "ωB97M-V_charge_e": 0.44, "B3LYP-D4_bond_length_Å": 0.973}, "ωB97M-V_levels_eV": {"highest filled": -10.221, "lowest empty": 0.489}, "ωB97M-V_dipole_D": 5.11, "ωB97M-V_SMD_solvation_energy_kJ_per_mol": -917.5, "CCSD_T1_diagnostic": 0.0118, "B3LYP-D4_zero_point_energy_kJ_per_mol": 315.7, "symmetry_number": 4, "searched": {"relaxations by the learned potential": 264, "constitutions ranked by DFT": 10, "forms that DFT began to relax": 6}, "other_forms": [{"form": "[Sn(H₂O)₆]²⁺", "spin": "singlet", "shape": "pentagonal pyramidal", "donors": {"H₂O": 6}, "free_energy_above_it_with_no_outer_waters_kJ_per_mol": {"ωB97M-V": 6.6, "PBE0-D3(BJ)": 8.4, "r²SCAN-D4": 5.4, "LC-ωPBE-D3(BJ)": 10.0}}, {"form": "[Sn(H₂O)₄]²⁺", "spin": "singlet", "shape": "seesaw", "donors": {"H₂O": 4}, "free_energy_above_it_with_no_outer_waters_kJ_per_mol": {"ωB97M-V": 3.4, "PBE0-D3(BJ)": 4.0, "r²SCAN-D4": 6.8, "LC-ωPBE-D3(BJ)": -0.4}}], "forms_compared_with_outer_waters": {"about": "Each is from its own search, and as DFT left it. Their free energies are by ωB97M-V and the learned potential's vibrations, and are unsure by about 10 kJ/mol. ", "forms": [{"form": "[Sn(H₂O)₅]²⁺", "spin": "singlet", "shape": "square pyramidal", "donors": {"H₂O": 5}, "free_energy_kJ_per_mol": 0}, {"form": "[Sn(H₂O)₆]²⁺", "spin": "singlet", "shape": "pentagonal pyramidal", "donors": {"H₂O": 6}}]}, "its_clusters_with_outer_waters": [{"hydrogen_bonds_given_to_the_outer_waters": 8, "hydrogen_bonds_taken_from_them": 2, "ωB97M-V_charge_on_them_e": 0.56, "B3LYP-D4_bonds_to_the_centre_Å": {"H₂O": [2.218, 2.295, 2.387, 2.653, 2.821]}, "ωB97M-V_chemical_potential_less_that_with_no_outer_waters_kJ_per_mol": -32.2}, {"hydrogen_bonds_given_to_the_outer_waters": 9, "hydrogen_bonds_taken_from_them": 3, "ωB97M-V_charge_on_them_e": 0.55, "B3LYP-D4_bonds_to_the_centre_Å": {"H₂O": [2.281, 2.332, 2.442, 2.587, 2.758]}, "ωB97M-V_chemical_potential_less_that_with_no_outer_waters_kJ_per_mol": -6.0}, {"hydrogen_bonds_given_to_the_outer_waters": 9, "hydrogen_bonds_taken_from_them": 2, "ωB97M-V_charge_on_them_e": 0.58, "B3LYP-D4_bonds_to_the_centre_Å": {"H₂O": [2.224, 2.322, 2.39, 2.698, 2.752]}, "ωB97M-V_chemical_potential_less_that_with_no_outer_waters_kJ_per_mol": -17.1}, {"hydrogen_bonds_given_to_the_outer_waters": 10, "hydrogen_bonds_taken_from_them": 2, "ωB97M-V_charge_on_them_e": 0.6, "B3LYP-D4_bonds_to_the_centre_Å": {"H₂O": [2.259, 2.321, 2.441, 2.565, 2.777]}, "ωB97M-V_chemical_potential_less_that_with_no_outer_waters_kJ_per_mol": -20.9}, {"hydrogen_bonds_given_to_the_outer_waters": 10, "hydrogen_bonds_taken_from_them": 2, "ωB97M-V_charge_on_them_e": 0.63, "B3LYP-D4_bonds_to_the_centre_Å": {"H₂O": [2.229, 2.364, 2.514, 2.525, 2.742]}, "ωB97M-V_chemical_potential_less_that_with_no_outer_waters_kJ_per_mol": -21.6}]}, {"species": "H₂PO₄⁻", "spin": "singlet", "the_ligands'_movable_protons_are_on": {"phosphoryl O": 2}, "most_positive_proton": {"on": "O", "ωB97M-V_charge_e": 0.425, "B3LYP-D4_bond_length_Å": 0.972}, "ωB97M-V_most_negative_donor's_charge_e": -1.15, "ωB97M-V_levels_eV": {"highest filled": -10.237, "lowest empty": 0.925}, "ωB97M-V_dipole_D": 7.3, "ωB97M-V_SMD_solvation_energy_kJ_per_mol": -314.3, "CCSD_T1_diagnostic": 0.0139, "B3LYP-D4_zero_point_energy_kJ_per_mol": 95.9, "symmetry_number": 1, "searched": {"relaxations by the learned potential": 176, "constitutions ranked by DFT": 1, "forms that DFT began to relax": 2}, "its_clusters_with_outer_waters": [{"hydrogen_bonds_given_to_the_outer_waters": 2, "hydrogen_bonds_taken_from_them": 7, "ωB97M-V_charge_on_them_e": -0.21, "ωB97M-V_chemical_potential_less_that_with_no_outer_waters_kJ_per_mol": -25.5}, {"hydrogen_bonds_given_to_the_outer_waters": 2, "hydrogen_bonds_taken_from_them": 8, "ωB97M-V_charge_on_them_e": -0.24, "ωB97M-V_chemical_potential_less_that_with_no_outer_waters_kJ_per_mol": -30.9}, {"hydrogen_bonds_given_to_the_outer_waters": 2, "hydrogen_bonds_taken_from_them": 6, "ωB97M-V_charge_on_them_e": -0.21, "ωB97M-V_chemical_potential_less_that_with_no_outer_waters_kJ_per_mol": -27.9}]}, {"species": "[Sn(H₂PO₄)(H₂O)₄]⁺", "spin": "singlet", "coordination_number": 5, "shape": "irregular, and nearest to square pyramidal", "opposite_each_other": ["H₂O and H₂O", "H₂O and H₂O"], "bonds_to_the_centre": [{"donor": "phosphoryl O of H₂PO₄", "B3LYP-D4_lengths_Å": [2.188], "ωB97M-V_bond_orders": [0.45]}, {"donor": "H₂O", "B3LYP-D4_lengths_Å": [2.53, 2.536, 2.537, 2.544], "ωB97M-V_bond_orders": [0.25, 0.23, 0.24, 0.23]}], "ωB97M-V_charges_e": {"Sn": 1.2, "H₂PO₄": -0.61, "H₂O, on average": 0.1}, "the_ligands'_movable_protons_are_on": {"phosphoryl O": 2}, "most_positive_proton": {"on": "O", "ωB97M-V_charge_e": 0.442, "B3LYP-D4_bond_length_Å": 0.973}, "ωB97M-V_levels_eV": {"highest filled": -9.986, "lowest empty": 0.594}, "ωB97M-V_dipole_D": 6.17, "ωB97M-V_SMD_solvation_energy_kJ_per_mol": -331.0, "CCSD_T1_diagnostic": 0.013, "B3LYP-D4_zero_point_energy_kJ_per_mol": 352.3, "symmetry_number": 4, "searched": {"relaxations by the learned potential": 660, "constitutions ranked by DFT": 52, "forms that DFT began to relax": 12}, "other_forms": [{"form": "[Sn(H₂PO₄)(H₂O)₃]⁺", "spin": "singlet", "shape": "seesaw", "donors": {"phosphoryl O of H₂PO₄": 1, "H₂O": 3}, "the_ligands'_movable_protons_are_on": {"phosphoryl O": 2}, "free_energy_above_it_with_no_outer_waters_kJ_per_mol": {"ωB97M-V": -7.7, "PBE0-D3(BJ)": -6.5, "r²SCAN-D4": -5.4, "LC-ωPBE-D3(BJ)": -10.9}}, {"form": "[Sn(H₂PO₄)(H₂O)₂]⁺", "spin": "singlet", "shape": "trigonal pyramidal", "donors": {"phosphoryl O of H₂PO₄": 1, "H₂O": 2}, "the_ligands'_movable_protons_are_on": {"phosphoryl O": 2}, "free_energy_above_it_with_no_outer_waters_kJ_per_mol": {"ωB97M-V": 9.8, "PBE0-D3(BJ)": 10.3, "r²SCAN-D4": 16.0, "LC-ωPBE-D3(BJ)": 4.2}}], "B3LYP-D4_harmonic_wavenumbers_cm⁻¹": "50i 26 29 47 67 69 88 102 115 123 137 144 151 159 179 191 204 252 262 314 343 372 376 381 412 458 467 477 481 487 493 520 701 792 834 884 988 1016 1063 1195 1565 1568 1577 1589 3361 3594 3735 3741 3742 3744 3792 3795 3822 3823", "B3LYP-D4_atoms_Å": "Sn 0.000 0.000 0.000; O -1.536 -1.233 -0.954; P -2.938 -1.693 -0.583; O -3.611 -2.386 -1.845; O -2.664 -2.865 0.482; O -3.878 -0.664 -0.062; O -0.317 -1.834 1.724; O 1.264 -1.718 -1.386; O -0.553 1.213 -2.158; O -2.058 1.051 1.032; H -3.085 -3.090 -2.263; H -3.457 -3.214 0.927; H -1.132 -2.341 1.526; H -0.440 -1.483 2.621; H 2.101 -1.995 -0.976; H 0.749 -2.535 -1.495; H -1.489 1.102 -2.396; H -0.415 2.173 -2.105; H -2.857 0.581 0.683; H -2.151 1.978 0.760", "forms_compared_with_outer_waters": {"about": "Each is from its own search, and as DFT left it. Their free energies are by ωB97M-V and the learned potential's vibrations, and are unsure by about 10 kJ/mol. ", "forms": [{"form": "[Sn(H₂PO₄)(H₂O)₄]⁺", "spin": "singlet", "shape": "square pyramidal", "donors": {"phosphoryl O of H₂PO₄": 1, "H₂O": 4}, "the_ligands'_movable_protons_are_on": {"phosphoryl O": 2}, "free_energy_kJ_per_mol": 0}, {"form": "[Sn(H₂PO₄)(H₂O)₃]⁺", "spin": "singlet", "shape": "seesaw", "donors": {"phosphoryl O of H₂PO₄": 1, "H₂O": 3}, "the_ligands'_movable_protons_are_on": {"phosphoryl O": 2}, "free_energy_kJ_per_mol": 10}]}, "its_clusters_with_outer_waters": [{"hydrogen_bonds_given_to_the_outer_waters": 8, "hydrogen_bonds_taken_from_them": 5, "ωB97M-V_charge_on_them_e": 0.44, "B3LYP-D4_bonds_to_the_centre_Å": {"phosphoryl O of H₂PO₄": [2.16], "H₂O": [2.38, 2.528, 2.601, 2.846]}, "ωB97M-V_chemical_potential_less_that_with_no_outer_waters_kJ_per_mol": -21.5}], "the_first_cluster's_B3LYP-D4_atoms_Å": "Sn 0.000 0.000 0.000; O -1.351 -1.426 -0.898; P -2.848 -1.751 -0.795; O -3.215 -2.689 -2.003; O -3.073 -2.704 0.443; O -3.718 -0.524 -0.704; O -0.583 -1.863 2.070; O 1.619 -1.227 -1.505; O -0.374 1.051 -2.102; O -2.204 1.070 0.873; H -2.859 -2.400 -2.915; H -3.604 -2.319 1.225; H -1.215 -2.439 1.606; H -1.140 -1.289 2.647; H 1.893 -2.104 -1.118; H 1.208 -1.386 -2.384; H -1.323 1.365 -2.211; H 0.246 1.822 -2.185; H -2.902 0.582 0.368; H -2.271 2.014 0.577; O -4.312 -1.803 2.518; H -5.114 -1.300 2.307; H -3.677 -1.144 2.895; O 1.622 2.838 -1.971; H 2.013 3.324 -2.712; H 2.313 2.188 -1.661; O 2.188 -2.114 2.163; H 2.512 -1.201 2.005; H 1.211 -2.034 2.215; O -2.329 3.548 -0.201; H -1.384 3.855 -0.156; H -2.863 4.252 0.195; O 0.157 -0.973 -3.851; H 0.649 -0.688 -4.636; H -0.051 -0.147 -3.348; O 2.342 -3.447 -0.196; H 3.251 -3.740 -0.361; H 2.362 -3.009 0.696; O -2.301 -2.032 -4.325; H -1.399 -1.634 -4.209; H -2.836 -1.337 -4.738; O 3.334 0.934 -1.118; H 3.335 0.880 -0.137; H 2.842 0.125 -1.384; O 0.281 4.236 -0.033; H 0.813 3.749 -0.709; H 0.627 3.936 0.822; O -2.323 -0.112 3.283; H -2.270 0.429 4.084; H -2.291 0.506 2.510; O -2.935 1.715 -2.248; H -2.892 2.432 -1.580; H -3.290 0.936 -1.762; O 3.165 0.523 1.673; H 2.515 1.142 2.043; H 3.978 0.690 2.176"}], "run_times": ["a search by a learned potential (OrbMol-v2, with a cheap continuum), with single points by B3LYP-D4 in C-PCM water in PySCF, 3 runs (3 to 19 atoms): 18 to 232 s each on 8 vCPUs (AMD EPYC).", "relaxation of the likeliest forms by B3LYP-D4 in C-PCM water, in PySCF, 4 runs (13 to 23 atoms): 118 to 995 s each on 8 vCPUs (AMD EPYC, Intel Xeon).", "a search by a learned potential (OrbMol-v2, with a cheap continuum), with single points and forces by B3LYP-D4 in C-PCM water in PySCF (19 atoms): 189 s on 8 vCPUs (AMD EPYC).", "relaxation of the likeliest forms by B3LYP-D4 in C-PCM water, in PySCF, 2 runs (3 to 7 atoms): 17 to 50 s each on 4 vCPUs (AMD EPYC).", "vibrations by B3LYP-D4 in C-PCM water, in PySCF, 3 runs (3 to 13 atoms): 5 to 442 s each on 4 vCPUs (AMD EPYC).", "def2-TZVPD single points in PySCF, in four functionals in SMD water, and in ωB97M-V also in C-PCM and a vacuum, 13 runs (3 to 20 atoms): 11 to 647 s each on 4 vCPUs (AMD EPYC, Intel Xeon).", "vibrations by B3LYP-D4 in C-PCM water, in PySCF, 5 runs (14 to 20 atoms): 189 to 513 s each on 16 vCPUs (AMD EPYC, Intel Xeon).", "a search of outer waters by a learned potential (OrbMol-v2, with a cheap continuum), 12 runs (43 to 56 atoms): 580 to 1,232 s each on 32 vCPUs (AMD EPYC, Intel Xeon).", "relaxation with outer waters by B3LYP-D4 in C-PCM water, in PySCF, 12 runs (43 to 56 atoms): 320 to 1,851 s each on 16 vCPUs (AMD EPYC, Intel Xeon).", "def2-TZVPD single points in PySCF, in three functionals in SMD water, 10 runs (43 to 55 atoms): 411 to 1,086 s each on 16 vCPUs (AMD EPYC, Intel Xeon).", "vibrations with outer waters by B3LYP-D4 in C-PCM water, in PySCF, 16 runs (43 to 56 atoms): 1,207 to 2,077 s each on 32 vCPUs (AMD EPYC, Intel Xeon).", "a search by a learned potential (OrbMol-v2, with a cheap continuum), with single points by B3LYP-D4 in C-PCM water in PySCF (17 atoms): 226 s on 16 vCPUs (AMD EPYC).", "a search by a learned potential (OrbMol-v2, with a cheap continuum), with single points and forces by B3LYP-D4 in C-PCM water in PySCF, 2 runs (17 to 23 atoms): 255 to 507 s each on 16 vCPUs (AMD EPYC).", "def2-TZVPD single points in PySCF, in three functionals in SMD water, 2 runs (53 to 56 atoms): 806 to 812 s each on 32 vCPUs (AMD EPYC, Intel Xeon)."]}